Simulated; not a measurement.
{"formula": "Sr9As4S15", "space_group": "R3m", "property": "band gap under pressure", "method": {"name": "r²SCAN+rVV10, from cells of slightly less and more volume with the shape and atoms relaxed, at 0 K", "program": "dft", "known_error": "In our tests of r²SCAN on nine mostly stiff crystals without moments, the gap's dE/d ln V was on average 1.0 eV from the measured one and its dE/dP 7 meV per GPa, though a soft crystal's error per GPa can be many times that."}, "notes": ["The remaining notes are on the crystal's structure and ground state.", "The gap in r²SCAN+rVV10 is typically 20 to 30% too narrow, by our tests."], "caution": "Some of these results are doubtful; see the notes after them.", "values": {"gap_slope_with_pressure_meV_per_GPa": -22.9, "gap_slope_with_log_volume_eV": 0.97, "least_direct_gap_slope_with_log_volume_eV": 0.65, "hydrostatic_bulk_modulus_GPa": 42.1}, "structure": {"cell": {"a": 18.093, "c": 7.6}, "sites": [["Sr", "9b", 0.0844, 0.9156, 0], ["Sr", "18c", 0.1065, 0.4221, 0.1534], ["As", "3a", 0, 0, 0.5822], ["As", "9b", 0.1923, 0.8077, 0.7145], ["S", "9b", 0.146, 0.854, 0.3019], ["S", "9b", 0.2522, 0.7478, 0.891], ["S", "9b", 0.2694, 0.7306, 0.3888], ["S", "18c", 0.0264, 0.4197, 0.5011]], "relaxed_in": "r²SCAN+rVV10", "starting_structure": "a guess, made by putting other elements into another crystal's structure, and relaxing or resizing it with learned potentials"}, "ground_state": {"method": "r²SCAN+rVV10", "program": "dft", "energy_above_hull_meV_per_atom": 0, "band_gap_eV": 2.2, "magnetic_order": "none"}, "notes_on_the_results": {"notes": ["With 2% less and more volume (steps of 0.02 in ln V), and the shape and atoms relaxed, the pressure changes by +0.88 and −0.80 GPa, which is a bulk modulus of 42.1 GPa. Each 1% of volume changes a by 0.32% and c by 0.36%.", "The r²SCAN+rVV10 gap changes by −20 meV when squeezed and by +19 meV when stretched, so dE/d ln V is 0.97 eV and dE/dP is −22.9 meV per GPa.", "The least direct gap changes by −15 meV when squeezed and by +11 meV when stretched, so its dE/d ln V is 0.65 eV and its dE/dP is −15.5 meV per GPa.", "A slope of under 1 eV in the volume is within the method's error, so even its sign is unsure."]}, "run_times": {"this_property": ["r²SCAN+rVV10 relaxation in a fixed cell, 5 runs (28 atoms, 80 k-points): from 23 s (1 step) to 48 s (5 steps) on 16 vCPUs (AMD EPYC), summing to 3.2 min.", "r²SCAN+rVV10 single point with band energies, 3 runs (28 atoms, 3×3×3 k-mesh, bands at 11 k-points): 11 to 15 s each on 16 vCPUs (AMD EPYC), summing to 40 s.", "Together these used 62 vCPU-minutes."]}}